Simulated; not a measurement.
{"property": "how strain changes a hop's barrier", "host": "hcp Ru", "formula": "Ru", "defect": "a vacancy of Ru", "symbol": "v_Ru", "method": "Plane-wave PAW DFT, in a supercell of 96 sites with 4×4×4 k-points, Methfessel–Paxton smearing of 0.2 eV and the defect's own symmetry, at 0 K and without vibrations, dispersion or spin–orbit coupling. The hop is a nearest neighbour's into the vacancy, and no other path was searched. It lies in the basal plane. PBEsol relaxed the atoms to 0.005 eV/Å without strain, and to 0.01 at each strain of the series. The saddle, to twice those forces, came from a minimum-mode search on 2×2×2 k-points that tested its curvature and order once but not its ends, and was mostly followed by relaxations across that mode and our own Newton steps along it. r²SCAN and RPBE each moved the atoms again, without strain. Each method has its own lattice and elastic constants, and its cutoff's middle is 390 eV in PBEsol, 450 eV in r²SCAN and 390 eV in RPBE. Each relaxed cell was searched for lower electronic states of that symmetry. A strained one starts from the unstrained structure and magnetic order, so another form may come lower under strain. Dipoles come from the stress less the perfect supercell's, averaged over the defect's own symmetry.", "known_error": "This kind missed its check against measurements. The main methods missed five measured migration volumes, all small and four of them in metals, by 93% of their mean size on average, and one in its sign. PBEsol came within 15% on average of ten activation volumes of diffusion in Cu, Ag, Au and Al, but those are mostly the vacancy's formation. Five interstitials' anisotropies at rest in bcc metals came within 4% on average, though four were measured only as one range. No compound or saddle's anisotropy was checked. The k-mesh suits the barrier and the migration volume, in which its error mostly cancels, but is coarse for each state's own relaxation volume and dipole. ", "definitions": "Strain and stress are positive in tension. The conventional cell's a lies along x and its b in the plane of x and y, and tensors are listed as xx, yy, zz, yz, xz and xy. The elastic dipole is minus the formation energy's slope in the strain, with the atoms' chemical potentials fixed. The relaxation volume is that energy's slope in the pressure, where 1 Å³ is 6.24 meV/GPa. It's the crystal's change of volume at a fixed number of sites. An atom's listed neighbours are only its nearest, and may leave out bonds that are over about a tenth longer. So these volumes and the series leave out the new site that a vacancy's atom may take elsewhere, which its formation volume and enthalpy would include. The barrier is the saddle's energy over the lowest form's, which needn't lie beside it, and leaves out the defect's formation. The migration dipole is the saddle's less the mean over the lowest form's orientations, and a positive migration volume means that pressure raises the barrier. Under biaxial strain the crystal is a film on the named plane with a free face, and under uniaxial stress a bar along the named direction with free sides, both by linear elasticity. Slopes are for the printed orientation under each equivalent plane or direction. The series takes at each sign the one that lowers the energy most, as if the defect could turn, and does so for the form and the saddle separately, so it gives the easiest copy of this hop, which needn't be enough for long-range travel. The barrier's slopes hold only while a strain splits the lowest form's orientations by less than kT.", "notes": ["In this host the slopes under biaxial strain or uniaxial stress may depend on the k-mesh. In three of eight repeats on a finer k-mesh in non-cubic metals, a single defect's slope under biaxial strain or uniaxial stress moved by 12 to 17%, while its volume held."], "host_crystal": {"space_group": "P6_3/mmc", "a_b_c_Å": {"PBEsol": [2.691, 2.691, 4.247], "r²SCAN": [2.704, 2.704, 4.262], "RPBE": [2.734, 2.734, 4.312]}, "volume_per_atom_Å3": {"PBEsol": 13.32, "r²SCAN": 13.49, "RPBE": 13.96}, "bulk_modulus_GPa": {"PBEsol": 347, "r²SCAN": 338, "RPBE": 296}, "elastic_constants_in_PBEsol_GPa": {"C11": 630, "C12": 203, "C13": 189, "C33": 711, "C44": 209, "C66": 214}}, "lowest_form": {"structure_in_PBEsol": {"point_group_within_0.04_Å": "-6m2", "in_words": "A site of Ru, which in the perfect crystal has 12 neighbours at a mean 2.66 Å, is empty, with 12 Ru at 2.60 to 2.68 Å from its middle.", "nearest_atoms_Å": ["Ru 1.31 -0.76 2.11", "Ru 1.31 -0.76 -2.11", "Ru 0.00 1.52 2.11", "Ru -1.31 -0.76 2.11", "Ru 0.00 1.52 -2.11", "Ru -1.31 -0.76 -2.11", "Ru -1.34 2.32 0.00", "Ru -2.68 0.00 0.00", "Ru 1.34 -2.32 0.00", "Ru 2.68 0.00 0.00", "Ru -1.34 -2.32 0.00", "Ru 1.34 2.32 0.00"]}, "elastic_dipole_eV": {"PBEsol": [-8.9, -8.9, -9.0, 0.0, 0.0, 0.0], "r²SCAN": [-8.6, -8.6, -9.0, 0.0, 0.0, 0.0], "RPBE": [-7.5, -7.5, -7.6, 0.0, 0.0, 0.0]}, "relaxation_volume_Å3": {"PBEsol": -4.1, "r²SCAN": -4.1, "RPBE": -4.1}}, "saddle": {"structure_in_PBEsol": {"point_group_within_0.04_Å": "mm2", "in_words": "One Ru lies between the sites, with 4 Ru at 2.38 to 2.53 Å. A site of Ru, which in the perfect crystal has 12 neighbours at a mean 2.66 Å, is empty, with 10 Ru at 2.57 to 2.73 Å and 1 Ru at 2.88 Å from its middle. A second has the same distances.", "nearest_atoms_Å": ["Ru -0.09 -0.06 0.00", "Ru -2.16 -1.25 0.00", "Ru 0.75 0.43 2.23", "Ru 0.75 0.43 -2.23", "Ru 2.09 1.21 0.00", "Ru -0.61 -1.88 2.07", "Ru -0.61 -1.88 -2.07", "Ru -1.93 0.41 2.07", "Ru -1.93 0.41 -2.07", "Ru 2.02 -1.91 2.11", "Ru 2.02 -1.91 -2.11", "Ru -0.64 2.71 2.11", "Ru -0.64 2.71 -2.11", "Ru 3.38 -1.15 0.00", "Ru 0.69 3.50 0.00", "Ru -3.33 1.20 0.00", "Ru -0.62 -3.48 0.00", "Ru -2.00 3.54 0.00", "Ru 2.07 -3.50 0.00"]}, "Bader_charges_and_volumes_in_PBEsol": "Ru +0.09 e and 15.7 Å³", "elastic_dipole_eV": {"PBEsol": [-0.9, -5.8, -2.1, 0.0, 0.0, 4.2], "r²SCAN": [-0.5, -4.9, -2.1, 0.0, 0.0, 3.8], "RPBE": [-0.2, -4.4, -1.3, 0.0, 0.0, 3.7]}, "relaxation_volume_Å3": {"PBEsol": -1.4, "r²SCAN": -1.2, "RPBE": -1.1}}, "hop": {"largest_moves_between_its_ends": "Ru by (1.4, -2.3, 0.0) Å", "barrier_eV": {"PBEsol": 2.44, "r²SCAN": 2.37, "RPBE": 2.18}, "migration_dipole_eV": {"PBEsol": [8.0, 3.1, 6.9, 0.0, 0.0, 4.2], "r²SCAN": [8.1, 3.7, 6.9, 0.0, 0.0, 3.8], "RPBE": [7.3, 3.1, 6.3, 0.0, 0.0, 3.7]}, "migration_volume_Å3": {"PBEsol": 2.7, "r²SCAN": 2.9, "RPBE": 3.0}, "slopes_of_the_barrier": {"meV_per_%_of_biaxial_strain": {"(0 0 1)": {"PBEsol": -74, "r²SCAN": -81, "RPBE": -71}}, "meV_per_%_of_strain_under_uniaxial_stress": {"[1 0 0], [1 1 0]": {"PBEsol": -58, "r²SCAN": -57, "RPBE": -53}, "[0 1 0]": {"PBEsol": 34, "r²SCAN": 25, "RPBE": 27}}}, "classical_rates_with_an_assumed_prefactor_of_1e13_per_s": {"at_400_°C": {"log10_of_hops_per_s": {"PBEsol": -5.2, "r²SCAN": -4.8, "RPBE": -3.4}, "factor_at_1_GPa_of_pressure": {"PBEsol": 0.75, "r²SCAN": 0.73, "RPBE": 0.72}, "range_of_the_methods_in_decades": 1.9}}}, "agreement_of_the_methods": "Each of the defect's volumes and slopes has 3 methods. Of the 6 that aren't close to zero, they agree on every sign, and their range is a median 10% of the largest size.", "series_in_PBEsol": {"hydrostatic_pressure": {"volume_change_%": [-1.5, 0.0, 1.5], "pressure_GPa": [5.41, 0.0, -5.01], "lowest_form": {"mean_distance_from_an_empty_site_of_Ru_to_its_neighbours_Å": [2.623, 2.64, 2.658]}, "saddle": {"mean_distance_from_an_empty_site_of_Ru_to_its_neighbours_less_any_that_has_left_its_site_Å": [2.662, 2.678, 2.694]}, "barrier_eV": [2.527, 2.437, 2.349]}, "biaxial_strain_on_(0 0 1)": {"strain_%": [-2.0, -1.0, 0.0, 1.0, 2.0], "stress_GPa": [-16.55, -7.79, 0.0, 6.87, 12.88], "volume_change_per_unit_strain": 1.47, "lowest_form": {"mean_distance_from_an_empty_site_of_Ru_to_its_neighbours_Å": [2.61, 2.625, 2.64, 2.655, 2.67]}, "saddle": {"mean_distance_from_an_empty_site_of_Ru_to_its_neighbours_less_any_that_has_left_its_site_Å": [2.653, 2.666, 2.678, 2.691, 2.704]}, "barrier_eV": [2.557, 2.504, 2.437, 2.357, 2.268]}, "uniaxial_stress_along_[1 0 0]_unless_another_is_named": {"strain_%": [-1.0, 0.0, 1.0], "stress_GPa": [-5.65, 0.0, 5.15], "volume_change_per_unit_strain": 0.54, "lowest_form": {"mean_distance_from_an_empty_site_of_Ru_to_its_neighbours_Å": [2.635, 2.64, 2.646]}, "saddle": {"direction": ["[0 1 0]", null, "[1 0 0]"], "mean_distance_from_an_empty_site_of_Ru_to_its_neighbours_less_any_that_has_left_its_site_Å": [2.675, 2.678, 2.683]}, "barrier_eV": [2.401, 2.437, 2.376]}}, "run_times": ["PBEsol relaxation and search for lower states of the perfect supercell, in the DFT code (96 atoms): 56 s on 32 vCPUs (AMD EPYC).", "PBEsol relaxation and search for lower states, in the DFT code (95 atoms): 138 s on 32 vCPUs (AMD EPYC).", "PBEsol relaxations and searches for lower states under strain of the perfect supercell, in the DFT code, 4 runs (96 atoms): 111 to 219 s each on 32 vCPUs (AMD EPYC).", "PBEsol relaxations and searches for lower states under strain, in the DFT code, 3 runs (95 atoms): 286 to 551 s each on 32 vCPUs (AMD EPYC).", "PBEsol saddle search, in the DFT code (95 atoms): 267 s on 32 vCPUs (AMD EPYC).", "PBEsol saddle search and search for lower states, in the DFT code (95 atoms): 248 s on 32 vCPUs (AMD EPYC).", "PBEsol saddle searches and searches for lower states under strain, in the DFT code, 3 runs (95 atoms): 442 to 1,057 s each on 32 vCPUs (AMD EPYC).", "r²SCAN relaxation and search for lower states of the perfect supercell, in the DFT code (96 atoms): 87 s on 32 vCPUs (AMD EPYC).", "r²SCAN relaxation and search for lower states, in the DFT code (95 atoms): 269 s on 32 vCPUs (AMD EPYC).", "r²SCAN saddle search and search for lower states, in the DFT code (95 atoms): 457 s on 32 vCPUs (AMD EPYC).", "RPBE relaxation and search for lower states of the perfect supercell, in the DFT code (96 atoms): 60 s on 32 vCPUs (AMD EPYC).", "RPBE relaxation and search for lower states, in the DFT code (95 atoms): 161 s on 32 vCPUs (AMD EPYC).", "RPBE saddle search and search for lower states, in the DFT code (95 atoms): 281 s on 32 vCPUs (AMD EPYC)."]}